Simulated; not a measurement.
{"formula": "NdNiSn", "space_group": "Pnma", "property": "electron–phonon coupling and superconductivity", "method": {"name": "Harmonic phonons and their coupling to the electrons by linear response in r²SCAN, without spin–orbit coupling, and then the isotropic Eliashberg equations, with an assumed μ* of 0.13, the conventional value (arXiv:cond-mat/9604124), which we take at the phonons' root mean square energy", "program": "our DFT code", "known_error": "In our tests on 39 superconductors it gave 0.3 to 5.5 times the measured transition temperature, and typically 1.3 times, on 20 its λ was typically 1.5 times the value inferred from experiment, and a few metals that hardly superconduct, or don't, got transitions of up to 12 K, but no crystal in those tests has 4f moments."}, "notes": ["The mesh of phonons stands for a supercell 12 Å wide. The electrons' smearing of 0.4 eV, with which the phonons were calculated, can hide a weak charge-density wave. For the sums over the Fermi surface, the phonons and their coupling were interpolated onto a much denser mesh.", "Spin fluctuations are left out, and if they are strong here they would lower the transition, or remove it. The 4f moments of Nd, which would break the pairs and could remove any transition, are left out.", "In our test, V and two compounds of Ni got three to five times their measured transitions, and other crystals that are rich in V, Cr or Ni may too.", "Our own script gets the gap at 0 K, which is Δ and not 2Δ, from the isotropic transition by Mitrović's fit, the coherence length from that gap, and the penetration depth from λ and the plasma energy, as means over directions for a crystal without defects.", "The remaining notes are on the crystal's structure and ground state.", "Nd is calculated as trivalent, with its 4f electrons held in the core, so their moment and levels are left out. Its PAW file is pslibrary's, regenerated with an added f projector that was set by agreement with VASP.", "The ground state's values with spin–orbit coupling are our DFT code's without it, plus the changes that VASP finds in r²SCAN, since our DFT code can't add it with our PAW files that hold 4f electrons in the core."], "caution": "The crystal's structure or ground state is in some doubt; see the notes after the results.", "structure": {"cell": {"a": 7.492, "b": 4.571, "c": 7.597}, "sites": [["Nd", "4c", -0.021, 0.25, 0.1968], ["Ni", "4c", 0.1875, 0.25, 0.5824], ["Sn", "4c", 0.3153, 0.25, 0.9089]], "relaxed_in": "r²SCAN", "starting_structure": "a measured one from the Crystallography Open Database"}, "values": {"electron_phonon_coupling_lambda": 0.53, "lambda_by_the_element_that_moves": {"Nd": 0.22, "Ni": 0.15, "Sn": 0.16}, "three_lowest_branches_share_of_lambda_percent": 18, "most_strongly_coupled_share_of_the_zone_that_gives_half_of_lambda_percent": 47, "superconducting_temperature_without_4f_moments_K": 1.1, "superconducting_temperature_at_other_mu_star_without_4f_moments_K": {"0.10": 1.8, "0.16": 0.63}, "superconducting_temperature_anisotropic_without_4f_moments_K": 1.2, "superconducting_temperature_by_mcmillans_formula_without_4f_moments_K": 1.3, "superconducting_temperature_by_allen_and_dynes_formula_without_4f_moments_K": 1.3, "superconducting_gap_without_4f_moments_meV": 0.17, "gap_spread_without_4f_moments_percent": 29, "london_penetration_depth_without_4f_moments_nm": 86, "coherence_length_without_4f_moments_nm": 230, "sommerfeld_coefficient_with_phonon_enhancement_mJ_per_K2_per_mol_of_formula_units": 8.9, "states_of_both_spins_at_fermi_level_per_eV_per_atom": 0.82, "plasma_energy_eV": 2.8, "root_mean_square_fermi_speed_1e6_m_per_s": 0.29, "coupling_weighted_logarithmic_mean_phonon_energy_meV": 11, "coupling_weighted_root_mean_square_phonon_energy_meV": 13, "lambda_times_mean_square_phonon_energy_meV2": 91, "phonon_energy_below_which_half_of_lambda_lies_meV": 12, "highest_phonon_energy_meV": 23}, "ground_state": {"method": "r²SCAN", "program": "our DFT code", "energy_above_hull_meV_per_atom": 0, "magnetic_order_without_4f_moments": "none"}, "notes_on_the_results": {"notes": ["The anisotropic transition temperature is from equations that let the gap vary over the Fermi surface, and follow the density of states away from the Fermi level. At a quarter of that temperature, the middle 90% of the states at the Fermi level have gaps of 0.15 to 0.20 meV, a spread of 29% of their mean.", "With an eighth of the points on the mesh for the Fermi surface, λ comes out 3% higher, and the transition 0.2 K higher. The full mesh's density of states is within 3% of the converged one. The phonons' own mesh wasn't refined. At q = (0, 0, 0.5), q = (0, 0.5, 0.5), q = (0.5, 0, 0.5) and q = (0.5, 0.5, 0.5) in the reciprocal axes of the cell that is given, where a distortion would double the primitive cell, the phonons are merely interpolated, so an instability there could be missed.", "The remaining notes are on the crystal's structure and ground state.", "Learned potentials relaxed some other structures of this formula and put them higher, and DFT didn't calculate them, so one may still be lower."]}, "run_times": {"this_property": ["Our DFT code, r²SCAN single point, 2 runs (12 atoms): 6 s (45 k-points) and 34 s (350 k-points) on 4 vCPUs.", "Our DFT code, r²SCAN relaxation (12 atoms, 160 k-points, 3 steps): 34 s on 4 vCPUs (Intel Xeon Platinum 8488C).", "Our DFT code, r²SCAN DFPT electron–phonon coupling with its ground state, Boltzmann resistivity and Eliashberg equations (12 atoms, 216 k-points, 8-point q-mesh, 4,096-point fine k- and q-mesh): 75 min on 60 vCPUs (AMD EPYC).", "Together these used 75 vCPU-hours."]}}